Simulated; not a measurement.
{"formula": "Y2Zn5Ga", "space_group": "Cmcm", "property": "electric field gradients and quadrupole couplings", "method": {"name": "r²SCAN", "program": "dft", "known_error": "In our tests on 74 crystals, 83 quadrupole couplings of various elements lay typically 10% from the measured ones, and within 25% four times in five, though small ones can be far off."}, "notes": ["The gradients are for atoms at rest. Vzz is the tensor's principal value of largest size. A coupling is the size of eQVzz/h, for the isotope's tabulated quadrupole moment Q (Stone, IAEA, INDC(NDS)-0833, 2021). A site's number counts its element's sites in the structure's order."], "caution": "Some of these results are doubtful; see the notes after them.", "values": {"sites": {"Y1": {"Vzz_1e21_V_per_m2": -5.57, "asymmetry": 0.53}, "Y2": {"Vzz_1e21_V_per_m2": -2.45, "asymmetry": 0.85}, "Zn1": {"Vzz_1e21_V_per_m2": 3.78, "asymmetry": 0.13, "isotope": "67Zn", "quadrupole_coupling_size_MHz": 11.1, "highest_NQR_line_MHz": 3.33}, "Zn2": {"Vzz_1e21_V_per_m2": 3.9, "asymmetry": 0.68, "isotope": "67Zn", "quadrupole_coupling_size_MHz": 11.5, "highest_NQR_line_MHz": 3.21}, "Zn3": {"Vzz_1e21_V_per_m2": 3.53, "asymmetry": 0.28, "isotope": "67Zn", "quadrupole_coupling_size_MHz": 10.4, "highest_NQR_line_MHz": 3.08}, "Ga": {"Vzz_1e21_V_per_m2": -0.35, "asymmetry": 0.59, "Vzz_axis": "along b (towards a neighbouring Zn)", "isotope": "69Ga", "quadrupole_coupling_size_MHz": 1.44, "highest_NQR_line_MHz": 0.759}}}, "structure": {"cell": {"a": 4.281, "b": 15.768, "c": 8.767}, "sites": [["Y", "4a", 0, 0, 0], ["Y", "4c", 0, 0.1998, 0.25], ["Zn", "4c", 0, 0.399, 0.25], ["Zn", "8f", 0, 0.1875, 0.6074], ["Zn", "8f", 0, 0.351, 0.5215], ["Ga", "4c", 0, 0.5545, 0.25]], "relaxed_in": "r²SCAN", "starting_structure": "a calculated one from the Alexandria database"}, "ground_state": {"method": "r²SCAN", "program": "dft", "energy_above_hull_meV_per_atom": 9, "magnetic_order": "none"}, "notes_on_the_results": {"notes": ["At Ga, a coarser mesh of k-points changes the gradient by 18%.", "By Löwdin's projections, Ga's p orbital along the axis of Vzz holds 1.10 electrons, and the two across it 1.06 each on average. These counts move charge from anions to cations, so they compare only between sites with like neighbours, and to about 0.03 electron. In our tests an imbalance of under 0.2 electron followed the gradient poorly.", "At Y1, Y2, Zn1, Zn2 and Zn3, a coarser mesh of k-points may change the gradient by up to a quarter, or by 0.04 × 10²¹ V/m² where it is small.", "Where the asymmetry is near 1, Vzz's sign and axis say little."]}, "run_times": {"this_property": ["r²SCAN single point with electric field gradients, 2 runs (16 atoms): 19 s (288 k-points) and 32 s (640 k-points) on 16 vCPUs (AMD EPYC).", "r²SCAN single point (16 atoms, 288 k-points): 24 s on 16 vCPUs (AMD EPYC).", "Together these used 20 vCPU-minutes."]}}